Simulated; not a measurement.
{"material": "amorphous Zr₆₉Ba₁₆Nb₁₅ oxide", "family": "optical oxide films and glasses", "design": {"base": "Zr", "second": "Nb", "second_percent": 15, "third": "Ba", "third_percent": 16, "fourth": null, "fourth_percent": 0}, "nominal_atomic_percent": {"Ba": 5.49, "Nb": 5.15, "O": 65.69, "Zr": 23.67}, "method": "One cell of this glass, which learned potentials quenched from the melt and DFT then relaxed. One cell's values scatter about the glass's. Springs kept the hot anions from pairing. So fast a quench leaves more disorder than a real glass has, and the composition may really crystallise or unmix. VASP then calculated the cells in r²SCAN+rVV10 at one k-point, without spin. A cell counts as relaxed if no force is over 0.15 eV/Å. A learned potential proposes how the ions follow a strain or a field, and directions in which it slides are pinned. That can leave one cell's modulus a fifth too high. The moduli are Voigt's averages, an upper bound. Neighbours are counted within 1.32 times the cation's usual distance to its three nearest anions, and their means are over the cations. The mean bond length averages each kind of bond's median. The formation energy is from the elements' crystals and molecules, whose runs had their own cutoff and k-meshes, with no correction. The electrons' responses are plain r²SCAN's. The spectrum is of independent electrons on a finer mesh, with the empty bands raised by HSE06's shift. Tauc's line is fitted where α is 30,000 to 200,000 per cm, and no gap is given where it ends well below the cells' lowest transitions. The index is at 633 nm, from ε∞ in a finite field, with that spectrum's dispersion.", "check_against_measurements": {"summary": "Against measurements on dense films and bulk glasses of oxides and oxynitrides, this method's mean error, and its root-mean-square error in a change, were: density 1% low and 5% (45 cases); Young's modulus 18% low and 21% (29 cases); index 1% high and 3% (34 cases); dielectric constant κ 3% low and 37% (76 cases); Tauc gap 13% low and 23% (31 cases, and 1 with no value). Over amorphous materials of all sorts, they were 1% high and 2% for 50 bond lengths, and 1% high and 13% for 53 coordination numbers. No formation energy or thermal conductivity was compared.", "properties": {"density": {"bar": "met", "least_change_taken_as_resolved": "12%"}, "Young's modulus": {"bar": "missed, with an error in a change of 21% (23% among films), against a bar of 11% and 64% for predicting no change", "least_change_taken_as_resolved": "26%"}, "refractive index": {"bar": "missed, with an error in a change of 4.1% among films, against a bar of 3.5% and 19% for predicting no change", "least_change_taken_as_resolved": "7%"}, "dielectric constant κ": {"bar": "missed, with an error in a change of 37% (45% among films), against a bar of 15% and 90% for predicting no change", "least_change_taken_as_resolved": "57%"}, "Tauc gap": {"bar": "missed, with an error in a change of 23%, against a bar of 9% and 39% for predicting no change", "least_change_taken_as_resolved": "26%"}, "mean bond length": {"bar": "missed, with an error in a change of 2.7% among films, against a bar of 2% and 22% for predicting no change", "least_change_taken_as_resolved": "4%"}, "mean coordination number": {"bar": "missed, with an error in a change of 13% (15% among films), against a bar of 10% and 69% for predicting no change", "least_change_taken_as_resolved": "17%"}}}, "known_limit": "In the comparison with measurements, five of nine films with much La or Zr had a calculated κ of 1.6 to 1.8 times the measured one, though two of LaLuO₃ had a third too little. So a rise in κ that comes from adding either may not be real.", "atoms_in_the_cell": {"Ba": 5, "Nb": 6, "O": 66, "Zr": 23}, "density_g_per_cm3": 5.082, "youngs_modulus_gpa": 97.219, "mean_coordination": 6.382, "mean_bond_length_angstrom": 2.232, "formation_energy_ev_per_atom": -3.466, "bulk_modulus_gpa": 85.995, "shear_modulus_gpa": 37.062, "failures": [], "structure_from_the_learned_potential": {"cubic_cell_side_angstrom": 11.279, "positions_angstrom": {"Ba": [[10.922, 1.272, 1.364], [4.463, 5.926, 3.38], [0.891, 1.279, 4.589], [5.556, 9.108, 5.468], [9.988, 6.689, 9.257]], "Nb": [[10.541, 9.055, 2.365], [6.445, 0.235, 7.944], [6.767, 5.069, 5.758], [4.394, 0.58, 2.97], [9.326, 2.302, 6.763], [2.24, 3.273, 9.419]], "O": [[6.612, 4.737, 7.659], [4.427, 4.072, 1.651], [0.922, 3.574, 2.532], [2.516, 1.343, 9.067], [2.412, 7.918, 4.318], [5.979, 10.855, 3.506], [4.713, 4.638, 6.005], [11.17, 8.878, 5.734], [2.47, 6.04, 6.795], [2.783, 9.013, 7.103], [10.047, 0.154, 10.058], [9.91, 0.579, 6.294], [0.883, 7.8, 1.892], [5.369, 8.605, 10.422], [10.671, 3.252, 5.809], [5.165, 7.499, 7.777], [7.568, 3.804, 1.72], [7.188, 9.724, 1.124], [7.518, 10.655, 6.781], [0.974, 3.95, 8.304], [11.072, 6.474, 6.914], [9.866, 2.737, 8.465], [8.713, 8.3, 6.282], [8.127, 5.585, 10.693], [6.25, 6.725, 5.283], [4.806, 10.494, 7.9], [7.178, 11.167, 9.633], [9.832, 9.278, 8.841], [3.721, 3.678, 8.215], [7.112, 2.971, 10.448], [7.884, 8.113, 10.084], [5.3, 5.169, 9.727], [3.132, 6.9, 9.408], [1.656, 2.361, 11.116], [0.612, 10.583, 7.916], [2.235, 5.666, 1.823], [3.107, 1.615, 1.775], [2.739, 10.161, 9.675], [1.235, 10.99, 0.211], [4.545, 8.51, 2.998], [6.464, 4.259, 4.06], [9.776, 4.663, 2.731], [8.426, 0.658, 0.601], [5.976, 1.362, 1.816], [4.529, 2.362, 10.529], [0.507, 5.921, 4.64], [0.661, 10.18, 2.906], [5.975, 6.913, 1.097], [9.197, 10.17, 3.054], [3.113, 10.76, 3.747], [9.864, 2.998, 11.135], [2.743, 1.016, 6.239], [0.747, 8.041, 10.183], [7.596, 1.902, 8.157], [4.457, 1.985, 4.224], [7.904, 2.992, 5.732], [2.371, 4.719, 10.691], [3.201, 8.135, 0.792], [2.186, 3.502, 5.451], [10.018, 7.429, 3.282], [4.094, 10.64, 1.163], [10.158, 9.346, 0.528], [8.767, 1.682, 3.268], [5.272, 1.799, 7.424], [8.664, 5.382, 5.229], [10.975, 5.745, 0.55]], "Zr": [[9.824, 9.861, 6.95], [4.004, 8.649, 9.023], [1.931, 6.826, 0.003], [4.255, 5.762, 7.876], [3.95, 2.715, 6.004], [0.325, 5.705, 2.596], [2.961, 0.608, 11.122], [9.219, 4.608, 0.709], [5.835, 3.25, 8.917], [5.332, 8.886, 1.209], [8.337, 3.58, 3.668], [2.554, 11.051, 7.718], [7.674, 0.16, 2.397], [0.855, 4.683, 6.312], [8.769, 1.738, 9.978], [8.441, 9.891, 10.722], [5.851, 3.017, 0.829], [1.594, 7.771, 6.074], [6.466, 6.708, 10.512], [9.84, 7.022, 5.313], [2.479, 3.633, 1.295], [0.364, 10.001, 9.912], [2.52, 9.011, 2.632]]}}, "structure_relaxed_by_dft": {"cubic_cell_side_angstrom": 11.285, "positions_angstrom": {"Ba": [[10.92, 1.289, 1.359], [4.451, 5.94, 3.369], [0.876, 1.265, 4.581], [5.361, 9.132, 5.462], [9.984, 6.717, 9.237]], "Nb": [[10.589, 9.07, 2.361], [6.442, 0.2, 7.935], [6.752, 5.1, 5.75], [4.418, 0.587, 2.981], [9.297, 2.316, 6.768], [2.221, 3.258, 9.428]], "O": [[6.518, 4.732, 7.648], [4.43, 4.055, 1.675], [0.926, 3.575, 2.545], [2.491, 1.339, 9.075], [2.46, 7.967, 4.317], [6.003, 10.878, 3.532], [4.689, 4.642, 5.971], [11.199, 8.895, 5.733], [2.487, 6.034, 6.786], [2.787, 8.997, 7.118], [10.089, 0.194, 10.073], [9.889, 0.582, 6.333], [0.907, 7.814, 1.892], [5.365, 8.614, 10.408], [10.649, 3.271, 5.806], [5.184, 7.477, 7.847], [7.58, 3.821, 1.719], [7.208, 9.738, 1.133], [7.465, 10.621, 6.743], [0.963, 3.947, 8.306], [11.102, 6.473, 6.918], [9.839, 2.797, 8.458], [8.786, 8.262, 6.409], [8.116, 5.567, 10.65], [6.229, 6.764, 5.303], [4.781, 10.496, 7.933], [7.211, 11.142, 9.615], [9.853, 9.31, 8.901], [3.707, 3.662, 8.223], [7.098, 2.936, 10.44], [7.901, 8.12, 10.109], [5.291, 5.128, 9.747], [3.126, 6.865, 9.411], [1.653, 2.351, 11.133], [0.613, 10.559, 7.915], [2.238, 5.665, 1.822], [3.097, 1.6, 1.795], [2.718, 10.169, 9.692], [1.249, 10.984, 0.253], [4.569, 8.506, 2.966], [6.461, 4.301, 4.05], [9.79, 4.691, 2.726], [8.43, 0.669, 0.593], [5.967, 1.344, 1.786], [4.504, 2.359, 10.556], [0.54, 5.96, 4.648], [0.705, 10.192, 2.915], [5.997, 6.906, 1.057], [9.253, 10.212, 3.02], [3.17, 10.752, 3.782], [9.858, 3.017, 11.138], [2.735, 1.0, 6.233], [0.763, 8.038, 10.175], [7.604, 1.863, 8.129], [4.474, 1.985, 4.238], [7.89, 3.044, 5.736], [2.361, 4.704, 10.7], [3.217, 8.12, 0.765], [2.169, 3.477, 5.453], [10.039, 7.46, 3.287], [4.071, 10.613, 1.196], [10.202, 9.359, 0.517], [8.772, 1.708, 3.274], [5.262, 1.787, 7.419], [8.652, 5.422, 5.223], [10.992, 5.766, 0.548]], "Zr": [[9.877, 9.875, 6.991], [3.965, 8.634, 9.037], [1.931, 6.806, 11.28], [4.265, 5.737, 7.877], [3.946, 2.714, 6.012], [0.326, 5.719, 2.6], [2.967, 0.6, 11.145], [9.223, 4.64, 0.694], [5.814, 3.222, 8.926], [5.364, 8.873, 1.18], [8.352, 3.615, 3.673], [2.559, 11.05, 7.724], [7.687, 0.163, 2.401], [0.855, 4.671, 6.318], [8.781, 1.745, 9.972], [8.471, 9.906, 10.731], [5.873, 3.03, 0.838], [1.603, 7.752, 6.051], [6.462, 6.712, 10.46], [9.861, 7.04, 5.325], [2.483, 3.627, 1.304], [0.382, 10.002, 9.946], [2.556, 9.04, 2.593]]}}, "run_times": ["melt and quench on the learned potential PET-MAD-S 1.6 (with VASP's single points, to correct its pressure), 6 runs (98 to 103 atoms): 6,370 to 7,960 s each on 4 vCPUs (AMD EPYC).", "r²SCAN+rVV10 relaxation in VASP, 6 runs (98 to 103 atoms): 402 to 1,236 s each on 16 vCPUs (AMD EPYC, Intel Xeon).", "r²SCAN response to a field in VASP, 4 runs (98 to 103 atoms): 1,651 to 3,218 s each on 16 vCPUs (AMD EPYC, Intel Xeon).", "r²SCAN+rVV10 force constants in VASP, 4 runs (98 to 103 atoms): 615 to 992 s each on 16 vCPUs (AMD EPYC, Intel Xeon).", "r²SCAN+rVV10 elastic constants in VASP, 6 runs (98 to 103 atoms): 1,011 to 2,047 s each on 16 vCPUs (AMD EPYC, Intel Xeon).", "HSE06 levels in VASP, 4 runs (98 to 103 atoms): 316 to 839 s each on 16 vCPUs (AMD EPYC, Intel Xeon).", "r²SCAN optical spectrum in VASP, 4 runs (98 to 103 atoms): 1,196 to 1,811 s each on 16 vCPUs (AMD EPYC, Intel Xeon)."]}